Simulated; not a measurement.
{"step": "Ru(acac)2(CO)2* → Ru(acac)2(CO)* + CO*", "covered_by": "CH3CH(CH2)CH3*, 3 in the cell, or 1.9 a nm²", "abbreviations": {"CH3CH(CH2)CH3": "isobutyl, C4H9", "acac": "acetylacetonate, C5H7O2"}, "face": "RuAl(100)", "about": "Part of a network of reactions for the thermal atomic layer deposition of RuAl on itself. The slab was cut from the crystal at rev-vdW-DF2's lattice (a = 2.993 Å), and is 8.8 Å thick, with its lowest 57% of atoms held and Al outermost. In rev-vdW-DF2 it had the lowest surface energy of 8 endings of 5 low-index faces that aren't polar, each in its smallest cell, at chemical potentials midway between those of the film's equilibria with its two neighbouring solids. In rev-vdW-DF2's tests of this slab with Cl, CO and an adatom, a finer k-mesh than the energies' moved an energy of adsorption by up to 0.02 eV (0.9%), a wider cell (where the site was the same) by 0.02 eV (0.9%), and more held layers by 0.02 eV (1.2%), where the percentages are of those energies' mean size.", "method": "Plane-wave PAW DFT in our DFT code. rev-vdW-DF2 made the structures and vibrations, from starts that learned potentials proposed, and r²SCAN+rVV10, optB88-vdW and RPBE are single points on those structures. optB88-vdW is close kin to rev-vdW-DF2, so their agreement shows little. RPBE has no dispersion, so it binds large fragments too weakly, to the slab and to each other. A star marks what is adsorbed. Energies are electronic, with no zero-point energy unless they say so. PET-MAD ran with D3 dispersion. The slab is Al72Ru54, with its lowest 72 atoms held, in a cell of 1.61 nm² by 27.5 Å, with a dipole correction. Its k-mesh is 2×2 shifted for structures and 3×3 for energies, which are extrapolated from a Gaussian smearing of 0.2 eV. Each energy had a search for lower electronic states. rev-vdW-DF2's also tested for a magnet, and the other methods have spin only where it found one. In a bond or a structure the slab's atoms are marked (s) and the layer's (l), and z is from the slab's highest atom under the layer alone. Atoms count as bonded within 1.22 times the sum of their covalent radii plus 0.1 Å, and hollows of different stacking aren't told apart. Wavenumbers are with the slab held still, so by the reduced mass the stretch of a bond to one of its atoms is too low, by up to about half where that atom is much the lighter. The layer is held still too, so the stretch of a heavy atom's bond to one of its light atoms can be several times too low. The layer's copies are spectators, and whatever the equation names is added to them. Every structure has that same count, which stay whole on the slab but are arranged anew, and its energy is taken against the layer alone, as its own search arranged it, which needn't be the lowest way. What is added can squeeze the spectators into the rest of a small cell, which can cost more than on a wide face at this coverage. Only a metal atom that is added, bare or in a complex, may bond to spectators, and not if one of its ligands is their like. Any other bond to one counts as another species, and so as another step. Whether such a layer would form, or last at a process's temperature, isn't tested here. Each reactant and product is at its lowest found, in a cell of its own with the whole layer. But Ru(acac)2(CO)2* was sought by landing the free molecule, so a lower form may lie behind a barrier. A path may pass through such a form, and the values still count from the given one.", "the_layer_alone_in_rev-vdW-DF2": {"copies_by_their_bonds": {"C to 1 Al": 3}}, "search": "The learned potential PET-MAD began 18 scans and 40 guesses with the bonds half made, tried tops in 64 further arrangements of the spectators, and refined the lowest. A further search put DFT's top on the clean face among the spectators. Another search began from a low pose of Ru(acac)2(CO)2* that DFT had relaxed. DFT tried only the lowest few paths, and a lower one may exist. Moves between sites, of the spectators too, are taken to be faster than the step.", "known_errors": ["Against 15 barriers of small molecules on Ru, Rh, Ir and NiAl, derived from measurements (three are those of functionals that match molecular beams, one of them RPBE), the mean absolute error was 0.41 eV (46% of the mean size) in rev-vdW-DF2, 0.50 (55%) in r²SCAN+rVV10, 0.35 (39%) in optB88-vdW and 0.16 (18%) in RPBE. On average rev-vdW-DF2 put the 7 from the gas 0.56 eV (77%) too low, the 5 splittings on the surface 0.29 eV (31%) too low and the 3 recombinations 0.28 eV (22%) too high. In rev-vdW-DF2, 29 differences between them of over 0.2 eV (0.87 on average) were 58% off, and 86% had the right sign. So rev-vdW-DF2 missed our pass mark (0.2 eV and 25%, with differences under 50% off and 85% right in sign). RPBE met it. Trends between faces are barely tested. No measured case had a halogen, a precursor or a large ligand, or was on Mo or a silicide.", "In all 26 whole reactions that were checked against tabulated enthalpies (of metal halides, carbonyls and RuO₄), all four methods put the way from the gaseous precursor to the film too far uphill, by a mean 1.6 to 1.9 eV a molecule (47% to 57% of the mean size). Their spread doesn't show this error, and how it's shared among the steps is unknown.", "That check is of clean faces. Among spectators only two values were checked, water's binding among O on Ru and CO's barrier to burning among O on Rh (with 0.44 of a layer, against the measured 0.5), and the mean absolute error was 0.18 eV (20% of the mean size) in rev-vdW-DF2, 0.33 (37%) in r²SCAN+rVV10, 0.18 (21%) in optB88-vdW and 0.27 (30%) in RPBE. These are too few for a pass.", "A lower arrangement may exist. A fragment that is no step's reactant has seldom had such a start.", "Of 161 random states and tops on covered faces, a search twice as long from another seed found one lower by over 0.1 eV for 29 (18%), by 1.12 eV at most, and only a higher one for 25. It found one for 1 of the 2 that had none.", "In 14 random cases with no spin in the narrower cells, VASP's r²SCAN+rVV10 gave the saddles' heights over their two ends within 0.008 eV of this program's on average (1.0% of their mean size), and 0.04 eV at worst."], "outcome": "The top is a saddle that was converged on DFT's forces, with a negative curvature along its mode. DFT relaxations from its two sides gave the structures before and after it. Those could stop at 0.05 eV/Å, so either may be a shelf and no true minimum.", "top_above_the_reactants_eV": {"covered": {"rev-vdW-DF2": 0.91, "r²SCAN+rVV10": 0.86, "optB88-vdW": 0.98, "RPBE": 1.4, "range": "0.54 eV, 52% of their mean size (0.12 eV without RPBE)"}, "clean": {"rev-vdW-DF2": 0.93, "r²SCAN+rVV10": 0.96, "optB88-vdW": 0.9, "RPBE": 1.18}}, "top_above_the_free_molecule_eV": {"covered": {"rev-vdW-DF2": -3.48, "r²SCAN+rVV10": -3.57, "optB88-vdW": -3.92, "RPBE": 0.44, "range": "4.36 eV, 153% of their mean size (0.44 eV without RPBE)", "signs": "differ, but only by RPBE's"}, "clean": {"rev-vdW-DF2": -3.58, "r²SCAN+rVV10": -3.5, "optB88-vdW": -3.96, "RPBE": -1.02}}, "rise_of_the_top_from_the_clean_face_eV": {"rev-vdW-DF2": 0.1, "r²SCAN+rVV10": -0.07, "optB88-vdW": 0.05, "RPBE": 1.46, "range": "1.53 eV, 364% of their mean size (0.17 eV without RPBE)", "signs": "differ"}, "entrance": "PET-MAD pressed the molecule through the layer onto the slab and lifted it off in several ways, and DFT relaxed only the highest point of the lowest one or two, with the height of its centre held and springs that keep its bonds from stretching far, which can raise it. A point whose layer then moved by over 0.8 Å is passed over, so the easiest way in may be lower. It lay 4.1 Å from the slab, and at -0.40 eV against the free molecule in rev-vdW-DF2. So no clear barrier over the gas was seen, but the potential may hide one further in. The layer moved by up to 0.8 Å in that relaxation, so a point further in may lie higher.", "rates": {"about": "By transition-state theory, at kT/h over the highest in free energy of the top and the two sides, with no tunnelling, diffusion or count of equivalent paths. Where two fragments meet, a constant is per site, and is to be multiplied by both coverages. The adsorbate's atoms vibrate harmonically on a rigid slab, with imaginary modes and those under 50 cm⁻¹ raised to that, which understates the entropy of what is loosely bound. They leave out the layer's own vibrations and the entropy of its arrangements. The products apart have no energy here, so no rise to them is counted.", "°C": [200, 300, 400], "forward": {"rev-vdW-DF2_zero_point_change_to_the_top_eV": 0.0, "rev-vdW-DF2_prefactor_over_the_top_at_300_°C_per_s": "3.7e+11", "log10_rate_constant_per_s": {"rev-vdW-DF2": [1.9, 3.6, 4.8], "r²SCAN+rVV10": [2.5, 4.1, 5.2], "optB88-vdW": [1.2, 3.0, 4.2], "RPBE": [-3.3, -0.7, 1.1], "range": [5.8, 4.8, 4.1], "range_without_RPBE": [1.3, 1.1, 1.0]}}, "from_the_gas": {"about": "Of an ideal gas that is trapped at every collision, and then either leaves or takes this step, on 15 sites a nm². It assumes a free way to where the path begins, which may be a ready hole in the layer, so the real chance may be orders of magnitude lower.", "collisions_per_site_and_s_at_10_Pa": [4300.0, 3900.0, 3600.0], "log10_chance_per_collision_if_the_way_in_is_free": {"rev-vdW-DF2": [0.0, 0.0, 0.0], "r²SCAN+rVV10": [0.0, 0.0, 0.0], "optB88-vdW": [0.0, 0.0, 0.0], "RPBE": [-14.8, -14.0, -13.5], "range": [14.8, 14.0, 13.5], "range_without_RPBE": [0.0, 0.0, 0.0]}}}, "in_rev-vdW-DF2": {"apart": {"Ru(acac)2(CO)2*": "O to 1 Al (×5); C to 1 Al"}, "along_the_path": {"before": {"eV_against_the_top_on_the_structures_mesh": -0.89, "parting_Ru1–C30_Å": 1.91, "bonded": "Ru to 2 Al; O to 2 Al; O to 1 Al (×4); C to 1 Al (×2); C to 1 Al and 1 Ru"}, "top": {"eV_against_the_top_on_the_structures_mesh": 0.0, "parting_Ru1–C30_Å": 2.74, "bonded": "Ru to 1 Al; O to 1 Al (×5); C to 1 Al; C to 2 Al and 1 Ru"}, "after": {"eV_against_the_top_on_the_structures_mesh": -0.54, "parting_Ru1–C30_Å": 3.7, "bonded": "O to 1 Al (×4); C to 1 Al; C to 2 Al and 1 Ru"}}, "at_the_top": {"bonds_to_the_slab_Å": {"Ru1–Al(s)": [2.92], "O7–Al(s)": [1.78], "O15–Al(s)": [1.83], "O21–Al(s)": [1.86], "C24–Al(s)": [2.12], "O29–Al(s)": [1.81], "C30–Ru(s)": [1.93], "C30–Al(s)": [2.25, 2.4], "O31–Al(s)": [1.95]}, "own_bonds_Å": {"Ru1–C6": 2.21, "C2–C6": 1.51, "C6–O7": 1.35, "Ru1–C8": 2.18, "C6–C8": 1.44, "C8–C10": 1.42, "C10–C11": 1.5, "C10–O15": 1.29, "C16–C20": 1.5, "C20–O21": 1.36, "C20–C22": 1.38, "C22–C24": 1.47, "C24–C25": 1.52, "Ru1–O29": 2.07, "C24–O29": 1.44, "C30–O31": 1.27, "Ru1–C32": 1.79, "C32–O33": 1.17}, "bader_charge_e": -4.06, "bader_charges_e": {"Ru1": 0.71, "C2": 0.04, "C6": 0.56, "O7": -1.36, "C8": -0.13, "C10": 0.76, "C11": 0.02, "O15": -1.35, "C16": 0.02, "C20": 0.47, "O21": -1.33, "C22": -0.16, "C24": -0.02, "C25": 0.03, "O29": -1.25, "C30": 0.25, "O31": -1.26, "C32": 0.89, "O33": -1.13}, "work_function_eV": {"the_layer_alone": 3.76, "with_it": 3.92}, "wavenumbers_cm-1": "74i 49 61 77 84 104 107 117 131 151 153 163 168 174 191 196 205 219 226 238 241 251 260 268 271 304 325 363 376 383 397 406 413 438 450 457 465 486 495 524 531 556 565 601 604 636 675 810 849 869 881 885 915 944 979 990 1005 1006 1011 1012 1017 1052 1151 1167 1175 1224 1284 1306 1337 1339 1343 1345 1354 1399 1408 1411 1420 1422 1429 1433 1440 1459 1479 1551 1905 2911 2912 2922 2954 2972 2973 3012 3013 3016 3019 3053 3059 3062 3072", "to_the_nearest_spectators_Å": ["H23–H(l) 1.85", "O15–H(l) 2.42", "H17–H(l) 2.48"], "structure_Å": "Ru1 0.00 0.00 2.42; C2 -0.88 2.90 3.65; H3 -1.77 3.54 3.82; H4 -0.47 2.59 4.62; H5 -0.14 3.51 3.12; C6 -1.31 1.74 2.78; O7 -1.79 2.14 1.59; C8 -1.84 0.57 3.44; H9 -1.68 0.50 4.52; C10 -2.58 -0.49 2.87; C11 -2.86 -1.70 3.72; H12 -3.82 -1.56 4.25; H13 -2.08 -1.85 4.48; H14 -2.95 -2.58 3.08; O15 -3.10 -0.50 1.70; C16 -0.54 -4.44 2.83; H17 -1.36 -4.84 2.21; H18 -0.99 -4.10 3.77; H19 0.16 -5.26 3.06; C20 0.15 -3.29 2.14; O21 -0.69 -2.33 1.66; C22 1.52 -3.17 2.15; H23 2.05 -3.97 2.66; C24 2.36 -2.04 1.76; C25 3.45 -1.74 2.78; H26 4.08 -2.63 2.94; H27 3.02 -1.44 3.76; H28 4.09 -0.92 2.43; O29 1.63 -0.83 1.46; C30 1.39 1.71 0.80; O31 2.43 1.88 1.50; C32 0.97 0.47 3.86; O33 1.59 0.79 4.80; Al(s) 1.13 -0.44 -0.24; Al(s) -1.26 1.92 -0.09; Al(s) -3.15 -0.22 -0.11; Al(s) -1.02 -2.30 -0.17; Al(s) 3.16 -2.35 -0.19; Ru(s) 1.06 1.89 -1.09; Al(s) 3.40 1.95 -0.19; H(l) 2.61 -5.72 2.40; H(l) -5.34 -0.76 2.58; H(l) -3.83 -4.86 2.04"}}, "run_times": ["a search for a fragment's layers with the learned potential PET-MAD (269 atoms): 10,760 s on 16 vCPUs (AMD EPYC).", "anneals by molecular dynamics, and relaxations with a learned potential, and not DFT (165 atoms): 103 s on one shared H100.", "relaxations with a learned potential, and not DFT (165 atoms): 2 s on one shared H100.", "rev-vdW-DF2 relaxation of a slab in our DFT code, 4 runs (165 atoms): 365 to 1,271 s each on 16 vCPUs (AMD EPYC, Intel Xeon).", "rev-vdW-DF2 single point on a slab in our DFT code, with a search for lower electronic states, 3 runs (165 to 198 atoms): 56 to 519 s each on 16 vCPUs (AMD EPYC, Intel Xeon).", "a search for a fragment's poses with the learned potential PET-MAD (159 atoms): 1,944 s on 16 vCPUs (AMD EPYC).", "a search for a step's saddles with the learned potential PET-MAD, 4 runs (159 to 198 atoms): 998 to 5,424 s each on 16 vCPUs (AMD EPYC, Intel Xeon).", "a search for a fragment's poses among spectators with the learned potential PET-MAD (198 atoms): 3,888 s on 16 vCPUs (Intel Xeon).", "rev-vdW-DF2 search for a saddle and its ends in our DFT code, with the learned potential PET-MAD choosing the steps, 4 runs (198 atoms): 1,883 to 9,913 s each on 16 vCPUs (AMD EPYC, Intel Xeon).", "r²SCAN+rVV10 single point on a slab in our DFT code, with a search for lower electronic states, 2 runs (165 to 198 atoms): 255 to 436 s each on 16 vCPUs (AMD EPYC, Intel Xeon).", "optB88-vdW single point on a slab in our DFT code, with a search for lower electronic states, 2 runs (165 to 198 atoms): 126 to 192 s each on 16 vCPUs (AMD EPYC, Intel Xeon).", "RPBE single point on a slab in our DFT code, with a search for lower electronic states, 2 runs (165 to 198 atoms): 69 to 269 s each on 16 vCPUs (AMD EPYC, Intel Xeon).", "rev-vdW-DF2 force constants of an adsorbate by finite differences in our DFT code, 6 runs (198 atoms): 858 to 3,275 s each on 16 vCPUs (AMD EPYC, Intel Xeon)."]}